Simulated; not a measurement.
{"formula": "Cd5SeS4", "space_group": "R3m", "property": "point defect", "of": {"defect": "Cd vacancy", "site": ["Cd", "3a", 0, 0, 0]}, "method": {"name": "HSE06 supercell at one k-point, with the atoms held where r²SCAN+rVV10 left them after a search in PBEsol, and corrected for its size", "program": "VASP 6.6.1, with our DFT code for the band gap and the permittivities, and pydefect 0.10.1 for the correction", "known_error": "This sort of defect wasn't checked systematically, but donors' levels deeper than 0.1 eV were 0.3 eV from measured ones on average, and anion vacancies' 0.5 eV; it binds localised holes less deeply than our study in r²SCAN, by up to 2 eV in the widest gaps."}, "notes": ["At a charge of 0 or above, the vacancy's holes can bond the anions around it in many ways. So further starting structures brought those anions together, or moved one towards the empty site. The most promising new structures, if any, were also relaxed in r²SCAN+rVV10, and count where it finds them clearly lower. A still lower one isn't ruled out.", "Only the nearest neighbours are listed, so longer bonds may be left out.", "The remaining notes are on the crystal's structure and ground state.", "The gap in r²SCAN+rVV10 is typically 20 to 30% too narrow, by our tests."], "values": {"host_band_gap_eV": 1.71, "stable_charges": [2, 0, -1, -2], "further_charges_may_be_stable": true, "transition_levels": [{"charges": "+2/0", "above_valence_band_eV": 0.37, "below_conduction_band_eV": 1.34}, {"charges": "0/-1", "above_valence_band_eV": 0.75, "below_conduction_band_eV": 0.97}, {"charges": "-1/-2", "above_valence_band_eV": 1.0, "below_conduction_band_eV": 0.72}]}, "structure": {"cell": {"a": 4.171, "c": 51.13}, "sites": [["Cd", "3a", 0, 0, 0], ["Cd", "3a", 0, 0, 0.1965], ["Cd", "3a", 0, 0, 0.3987], ["Cd", "3a", 0, 0, 0.5955], ["Cd", "3a", 0, 0, 0.7976], ["Se", "3a", 0, 0, 0.6471], ["S", "3a", 0, 0, 0.0494], ["S", "3a", 0, 0, 0.2461], ["S", "3a", 0, 0, 0.4483], ["S", "3a", 0, 0, 0.8472]], "relaxed_in": "r²SCAN+rVV10", "starting_structure": "a calculated one from the Alexandria database"}, "ground_state": {"method": "r²SCAN+rVV10", "program": "our DFT code", "energy_above_hull_meV_per_atom": 7, "magnetic_order": "none"}, "notes_on_the_results": {"notes": ["Charges from +4 to −2 were calculated, in a supercell of 70 atoms whose images lie 11.0 Å apart. There, at one mean-value k-point, away from Γ, VASP relaxed 37 defect structures with PBEsol, and then, with r²SCAN+rVV10, the best at each charge that the defect held. A relaxation stops, often at its first step in the second functional, once it is predicted to gain under 4 meV more in the first or 8 meV in the second, and that gain is counted. One that runs out of steps may have up to 50 meV left. The size correction (after Kumagai and Oba) uses a static permittivity of 9.1 to 9.2 by axis. Of three sites it is on the one that is lowest at a charge of −2, by 0.29 and 0.33 eV in PBEsol. Its other charges were started only there, and on another site its levels may differ. Of the five sites that Cd has, only three were calculated.", "VASP then ran HSE06 on five of the defect's structures and on the perfect cell, with the atoms held. Those are the states that were stable in r²SCAN or might become so, and the hybrid hasn't tested any other charge. The valence-band top is the perfect cell's highest level, moved by r²SCAN's step from its k-point to the true top, and the gap of 1.7 eV is HSE06's by our DFT code.", "As the Fermi level rises through the gap, the defect's charge goes from +2 to 0, then −1, then −2. (+2/0) lies 0.37 eV above the valence-band top and 1.34 eV below the conduction-band bottom. It takes more than one electron at once, and there the charge +1 lies at most 0.37 eV higher (which is what a free hole adds to the charge of 0), so the size of any negative U isn't known. (0/−1) lies 0.75 eV above the valence-band top and 0.97 eV below the conduction-band bottom. (−1/−2) lies 1.00 eV above the valence-band top and 0.72 eV below the conduction-band bottom.", "Counting from the valence-band top, the study from r²SCAN+rVV10's energies, in the same gap, has (+2/−1) unsettled at 0.21 eV; (−1/−2) at 1.22 eV. That study's energy at a charge of −1 isn't plain r²SCAN's, whose self-interaction tends to spread a carrier. The trapped hole's energy is taken from its orbital, as calculated in the same structure without that carrier.", "At a charge of −2, its nearest S (at first 2.53 Å away) moves about 0.15 Å inwards, and its 3 nearest Se (at first 2.61 Å away) move about 0.4 Å inwards. At a charge of −1, with one unpaired electron and 50% of the atoms' spin on one Se, its nearest S (at first 2.53 Å away) moves about 0.2 Å inwards, and its 3 nearest Se (at first 2.61 Å away) move by 0.2 to 0.4 Å inwards. At a charge of 0, one Se atom nearby moves 1.0 Å towards the site, and then has 1 Se at 2.43 Å and 2 Cd at 2.67 to 2.71 Å, while one other Se atom moves 0.8 Å towards the site. At a charge of +2, one Se atom nearby moves 2.2 Å, into the empty site, and then has 1 S at 2.24 Å and 1 Se at 2.40 Å.", "With self-interaction taken out, the study in r²SCAN traps a hole 1.22 eV from the valence-band top, at a charge of −1. Methods can differ by half an eV or more on such a carrier, even on one structure."]}, "run_times": {"this_property": ["Our DFT code, r²SCAN single point, 2 runs (10 atoms): 6 s (49 k-points) and 14 s (196 k-points) on 4 vCPUs.", "Our DFT code, r²SCAN single point with band energies, 3 runs (10 atoms): from 8 s (49 k-points, bands at 3 k-points) to 15 s (100 k-points, bands at 4 k-points) on 4 vCPUs, summing to 36 s.", "Our DFT code, HSE06 single point (10 atoms, 100 k-points): 50 min on 16 vCPUs (AMD EPYC).", "Our DFT code, r²SCAN DFPT Γ-point phonons, permittivity and Born charges with their ground state (10 atoms, 121 k-points, further k-points of its own for the field's response): 3.7 min on 4 vCPUs (Intel Xeon 6975P-C).", "pydefect, finite-size charge corrections, 44 runs: 2 to 5 s each on 4 vCPUs, summing to 1.9 min.", "Its runs, timed or not, include those on the perfect crystal, and the semilocal search for the defect's structures."]}}